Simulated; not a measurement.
{"formula": "Ce2BiO2", "space_group": "I4/mmm", "property": "magnetic moments under pressure", "method": {"name": "r²SCAN, from cells of slightly less and more volume with the shape and atoms relaxed, at 0 K", "program": "dft", "known_error": "In our tests of r²SCAN on three strongly magnetic metals, the net moment's fall with pressure was within 12% of the measured one in two of them, but three times too small in YFe₂, and in 29 crystals whose d ln m/d ln V was 1 or more, another meta-GGA found no magnetic order in half, and typically differed by a factor of two in the rest."}, "notes": ["The values leave out spin–orbit coupling.", "The remaining notes are on the crystal's structure and ground state.", "r²SCAN leaves the 4f electron of trivalent Ce at the Fermi level, which can make an insulator a metal. A partly filled 4f shell has several states in r²SCAN, and a calculation can end in one that is up to 0.1 eV per atom above the lowest.", "Without a U, r²SCAN can turn an insulating oxide or halide with moments into a metal.", "r²SCAN can give a metal moments that are too large, or that the real one lacks, and can choose the wrong order."], "caution": "Some of these results are doubtful; see the notes after them.", "values": {"log_moment_slope_with_log_volume": null, "hydrostatic_bulk_modulus_GPa": 52.1}, "structure": {"cell": {"a": 4.021, "c": 13.542}, "sites": [["Ce", "4e", 0, 0, 0.3388], ["Bi", "2a", 0, 0, 0], ["O", "4d", 0, 0.5, 0.25]], "relaxed_in": "r²SCAN", "starting_structure": "a measured one from the Crystallography Open Database"}, "ground_state": {"method": "r²SCAN", "program": "dft", "energy_above_hull_meV_per_atom": 0, "magnetic_order": "ferromagnetic", "kind_of_order_is_decided_in_this_method": false}, "notes_on_the_results": {"notes": ["With 2% less and more volume (steps of 0.02 in ln V), and the shape and atoms relaxed, in the same magnetic order, the pressure changes by +1.16 and −0.92 GPa, which is a bulk modulus of 52.1 GPa. Each 1% of volume changes a by 0.20% and c by 0.61%.", "The integral of the spin density's size, which is 0.39 μB per atom, changes by −3.11% when squeezed and by +1.24% when stretched. Those make no single slope, as where the spin state changes. The squeezed side alone gives a d ln m/d ln V of 1.56 and the stretched side 0.62, and neither counts as a result.", "Its elastic constants didn't settle whether the structure is mechanically stable, and these results are for it with its symmetry kept.", "The remaining notes are on the crystal's structure and ground state.", "The magnetic order is undecided, since an order that lay near or below parallel spins in rougher runs has no final run on this structure.", "A distortion to a lower symmetry strains the crystal by up to 0.6% and shifts atoms by up to 0.03 Å, which is averaged out in the structure that is given."]}, "run_times": {"this_property": ["r²SCAN relaxation in a fixed cell, 9 runs (10 atoms, 432 k-points, spin-polarised): from 2.4 min (1 step) to 6.9 min (6 steps) on 16 vCPUs (AMD EPYC), summing to 39 min."]}}